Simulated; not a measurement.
{"formula": "Ca2AlNbO6", "space_group": "P2_1/c", "property": "the electronic and static permittivities, Born charges and optical vibrations at Γ", "method": {"name": "the dielectric response, starting from the crystal as relaxed in PBEsol", "program": "our DFT code", "run_in": "PBEsol", "as_run": ["Our DFT code calculated the response to a field and the vibrations at Γ by perturbation theory in PBEsol, for the relaxed crystal."], "by_quantity": ["birefringence: PBEsol, of the electrons alone, at long wavelengths; in size", "refractive index: PBEsol, of the electrons alone, at long wavelengths"], "in_general": "Perturbation theory gives the electronic permittivity and, except in most magnets, the Born charges. Where it can't take the ground state's functional, another stands in. Harmonic vibrations give the ions' part. Against measurements, r²SCAN's electronic permittivity was typically 5% off (HSE06's 2%), at worst 31% high or 66% low, and the top frequency 3%. Across 120 crystals, r²SCAN's static permittivity was typically 4% off below 20, and 21% above. Our DFT code gives the electrons' response and force constants. A repeat uses VASP. Our own scripts take slopes where runs give only forces or Berry phases, impose symmetry and sum rules, find the modes, and apply Gonze and Lee's formulas."}, "notes": ["Our DFT code calculated the response to a field and the vibrations at Γ by perturbation theory in PBEsol, for the relaxed crystal."], "structure": {"cell": {"a": 5.34, "b": 5.419, "c": 9.268, "beta": 125.04}, "sites": [["Ca", "4e", 0.2403, 0.0395, 0.7488], ["Al", "2a", 0, 0, 0], ["Nb", "2d", 0.5, 0, 0.5], ["O", "4e", 0.1671, 0.2156, 0.461], ["O", "4e", 0.2448, 0.7074, 0.4602], ["O", "4e", 0.3203, 0.0179, 0.2452]], "relaxed_in": "PBEsol", "starting_structure": "a calculated one from the Open Quantum Materials Database"}, "values": {"electronic_permittivity": 4.63, "static_permittivity": 24.2, "refractive_index": 2.152, "birefringence": 0.02, "lowest_optical_vibration_at_Γ_in_cm⁻¹": 122, "highest_vibration_at_Γ_without_the_longitudinal_shift_in_cm⁻¹": 813, "highest_vibration_at_Γ_with_the_longitudinal_shift_in_cm⁻¹": 813}, "notes_on_the_results": {"notes": ["Electronic permittivity ε∞, with the ions held: 4.63 along b, and from 4.59 to 4.67 in the plane of a and c, with a mean of 4.63. Well below the gap and above the vibrations, the mean gives a refractive index of 2.152, and the birefringence is 0.020.", "Born charges in e, as means over directions: Ca +2.48, Al +3.96, Nb +6.23, O1 −2.51 (principal values −3.81, −1.87 and −1.85), O2 −2.53 (principal values −3.92, −1.87 and −1.81), O3 −2.53 (principal values −3.85, −1.96 and −1.76).", "Static permittivity, with the ions free and the cell held: 24.3 along b, and from 23.1 to 25.2 in the plane of a and c, with a mean of 24.2. Of the 19.6 that the ions add to the mean, 2.21 comes from the vibration at 293 cm⁻¹ (kinetic energy 49% O and 39% Nb), 2.09 from that at 172 cm⁻¹ (48% O and 40% Ca) and 1.89 from that at 308 cm⁻¹ (45% O and 37% Nb). The lowest vibration that adds 0.1 or more is at 129 cm⁻¹ (47% Nb and 44% Ca), and adds 0.15. The polar vibrations' mean frequency, weighted by what each adds and taken over inverse squares, is 245 cm⁻¹.", "Optical vibrations at Γ, without the longitudinal shift, run from 122 to 813 cm⁻¹, and number 57. The lowest one's kinetic energy is 46% Nb, 35% Ca and 17% O, and the highest one's 100% O. With the field that a long polar wave brings, the polar vibrations reach 783 cm⁻¹ at most, so the highest frequency is still the 813 of one that isn't polar."]}, "run_times": {"this_calculation": ["Our DFT code, PBEsol DFPT Γ-point phonons, permittivity and Born charges with their ground state (20 atoms, 36 k-points, 144-point k-mesh for the field's response in a reduced basis): 2.2 min on 16 vCPUs (Intel Xeon)."]}}